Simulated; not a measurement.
{"formula": "SrEuTcH6", "space_group": "F-43m", "property": "Mössbauer parameters", "of": {"nucleus": "151Eu"}, "method": {"name": "r²SCAN", "program": "dft", "known_error": "In our tests its isomer shifts missed 26 measured ones by 1.3 mm/s on average, of a range of 14."}, "notes": ["The parameters are for atoms at rest. Velocities are for the γ ray of 21.54 keV. The coupling is eQVzz, for the ground level's tabulated quadrupole moment Q of +903 mb (Stone, IAEA, INDC(NDS)-0833, 2021).", "The isomer shift is against EuF₃, from the density at the nucleus by a straight line that is fitted to the measured shifts of 26 sites. It spreads the shifts of Eu(II) about half as widely again as they are measured. For Eu(III) it has held only in oxides and a fluoride. Beside Cl and Br, r²SCAN left that ion partly divalent, and its shift 4 mm/s too low. We haven't compared this nucleus's calculated couplings with measured ones.", "Spin–orbit coupling is left out, which can move the gradients at and beside Eu. In our tests it moved some heavy elements' by next to nothing, and Bi's in Bi₂Se₃ by over half.", "The gradients are those of the magnetic state, whose order, uneven filling of the orbitals or slight distortion can give a site a gradient or an asymmetry that the structure's symmetry forbids.", "The remaining notes are on the crystal's structure and ground state.", "r²SCAN can make the volume of a compound of divalent Eu 5% too small.", "r²SCAN puts europium's filled 4f states too high, so the real gap may be much wider than r²SCAN's.", "r²SCAN can choose the wrong magnetic order, or give one to a crystal that really has none."], "caution": "The crystal's structure or ground state is in some doubt; see the notes after the results.", "structure": {"cell": {"a": 7.552}, "sites": [["Sr", "4a", 0, 0, 0], ["Eu", "4b", 0.5, 0.5, 0.5], ["Tc", "4c", 0.25, 0.25, 0.25], ["H", "24g", 0.0149, 0.25, 0.25]], "relaxed_in": "r²SCAN", "starting_structure": "a calculated one, made by putting other elements into a structure from the Materials Project or the Crystallography Open Database and relaxing it with the learned potential PET-OMat"}, "values": {"sites": {"Eu": {"isomer_shift_mm_per_s": -7.7, "quadrupole_coupling_mm_per_s": 8.88, "Vzz_1e21_V_per_m2": 7.06, "asymmetry": 0, "Vzz_axis": "along ⟨111⟩"}}}, "ground_state": {"method": "r²SCAN", "program": "dft", "energy_above_hull_meV_per_atom": 0, "magnetic_order": "ferromagnetic", "kind_of_order_is_decided_in_this_method": false}, "notes_on_the_results": {"notes": ["No hyperfine field is given, since in our tests at Eu and Gd its contact part was 3 to 8 times the whole measured field.", "The structure's symmetry would allow no gradient at Eu, but the calculated crystal lies slightly off that symmetry, by too little to be shown.", "The remaining notes are on the crystal's structure and ground state.", "The magnetic order is undecided, since an order that lay near or below parallel spins in rougher runs has no final run on this structure.", "A distortion to a lower symmetry strains the crystal by up to 0.6% and shifts atoms by up to 0.04 Å, which is averaged out in the structure that is given."]}, "run_times": {"this_property": ["r²SCAN single point with electric field gradients (18 atoms, 196 k-points, spin-polarised): 17 s on 16 vCPUs (AMD EPYC)."]}}